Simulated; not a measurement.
{"formula": "ZrSnS3", "space_group": "Pnma", "property": "the electronic and static permittivities, Born charges and optical vibrations at Γ", "method": {"name": "the dielectric response, starting from the crystal as relaxed in RPBE", "program": "our DFT code", "run_in": "RPBE", "as_run": ["Our DFT code calculated the response to a field and the vibrations at Γ by perturbation theory in RPBE, for the relaxed crystal."], "by_quantity": ["birefringence: RPBE, of the electrons alone, at long wavelengths; in size", "refractive index: RPBE, of the electrons alone, at long wavelengths"], "in_general": "Perturbation theory gives the electronic permittivity and, except in most magnets, the Born charges. Where it can't take the ground state's functional, another stands in. Harmonic vibrations give the ions' part. Against measurements, r²SCAN's electronic permittivity was typically 5% off (HSE06's 2%), at worst 31% high or 66% low, and the top frequency 3%. Across 120 crystals, r²SCAN's static permittivity was typically 4% off below 20, and 21% above. Our DFT code gives the electrons' response and force constants. A repeat uses VASP. Our own scripts take slopes where runs give only forces or Berry phases, impose symmetry and sum rules, find the modes, and apply Gonze and Lee's formulas.", "caveats": ["In our tests r²SCAN's ε∞ was 7% above measurement in GaAs, but 29% in Cu₂O, whose band edge has d states."]}, "notes": ["Our DFT code calculated the response to a field and the vibrations at Γ by perturbation theory in RPBE, for the relaxed crystal."], "caution": "Some of these results are doubtful; see the notes after them.", "values": {"electronic_permittivity": 4.77, "static_permittivity": 15.9, "refractive_index": 2.183, "birefringence": 0.801, "lowest_optical_vibration_at_Γ_in_cm⁻¹": 5, "highest_vibration_at_Γ_without_the_longitudinal_shift_in_cm⁻¹": 314, "highest_vibration_at_Γ_with_the_longitudinal_shift_in_cm⁻¹": 315}, "structure": {"cell": {"a": 10.752, "b": 3.776, "c": 17.369}, "sites": [["Zr", "4c", 0.1292, 0.25, 0.0494], ["Sn", "4c", 0.1274, 0.25, 0.6518], ["S", "4c", 0.0264, 0.25, 0.9142], ["S", "4c", 0.2157, 0.25, 0.5104], ["S", "4c", 0.2151, 0.25, 0.1891]], "relaxed_in": "RPBE", "starting_structure": "a measured one from the Crystallography Open Database"}, "notes_on_the_results": {"notes": ["Electronic permittivity ε∞, with the ions held: 3.91 along a, 6.99 along b and 3.40 along c, with a mean of 4.77. Well below the gap and above the vibrations, the mean gives a refractive index of 2.183, and the birefringence is 0.801. In RPBE, whose gaps are usually too narrow, the least direct gap is only 1.39 eV, so the index and the figures that follow from it may be too large. In our tests r²SCAN's ε∞ was 7% above measurement in GaAs, but 29% in Cu₂O, whose band edge has d states.", "Born charges in e, as means over directions: Zr +4.05 (principal values +1.27, +3.64 and +7.23), Sn +1.58 (principal values +0.87, +1.33 and +2.53), S1 −2.11 (principal values −3.63, −1.90 and −0.81), S2 −1.90 (principal values −3.55, −1.41 and −0.75), S3 −1.60 (principal values −2.58, −1.54 and −0.69).", "Static permittivity, with the ions free and the cell held: 5.68 along a, 36.9 along b and 5.13 along c, with a mean of 15.9. Of the 11.1 that the ions add to the mean, 6.87 comes from the vibration at 136 cm⁻¹ (kinetic energy 74% S and 18% Zr) and 2.81 from that at 63 cm⁻¹ (52% Zr and 41% Sn). The lowest vibration that adds 0.1 or more is at 9 cm⁻¹ (38% Sn, 31% S and 31% Zr), and adds 0.26. The polar vibrations' mean frequency, weighted by what each adds and taken over inverse squares, is 41 cm⁻¹.", "Optical vibrations at Γ, without the longitudinal shift, run from 5 to 314 cm⁻¹, and number 57. The lowest one's kinetic energy is 39% Sn, 31% S and 30% Zr, and the highest one's 64% S and 31% Zr. With the field that a long polar wave brings, the highest frequency in any direction is 315 cm⁻¹.", "The lowest frequency is too near zero to tell whether the crystal would distort, since for such a vibration a real one under 20 cm⁻¹ can't be told from an imaginary one."], "on_the_method": {"caveats": ["In RPBE, whose gaps are usually too narrow, the least direct gap is only 1.39 eV, so the index and the figures that follow from it may be too large.", "The lowest frequency is too near zero to tell whether the crystal would distort, since for such a vibration a real one under 20 cm⁻¹ can't be told from an imaginary one.", "Its layers, chains or molecules are all but unbound in this functional, so its volume probably depends on where the relaxation stopped."]}}, "run_times": {"this_calculation": ["Our DFT code, RPBE DFPT Γ-point phonons, permittivity and Born charges with their ground state (20 atoms, 32 k-points, further k-points of its own for the field's response): 5.7 min on 16 vCPUs (Intel Xeon).", "Our DFT code, RPBE DFPT Γ-point phonons with their ground state (20 atoms, 144 k-points): 3.0 min on 16 vCPUs (AMD EPYC).", "Together these used 2.3 vCPU-hours."]}}